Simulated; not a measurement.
{"formula": "Y3Au3Bi4", "space_group": "I-43d", "property": "point defect", "of": {"defect": "Sn on Bi's site"}, "method": {"name": "r²SCAN+rVV10 supercell at one k-point, searched from several starting structures in PBEsol, corrected for its size, and set against HSE06's band edges", "program": "VASP 6.6.1, with our DFT code for the band edges and the permittivity, and pydefect 0.10.1 for the correction", "known_error": "Twenty-four acceptors' levels were 0.26 eV from measured ones on average, and mostly too deep; formation energies were 0.5 eV off for Schottky and Frenkel pairs, nearly all in halides, and a like calculation of neutral oxygen vacancies was 0.8 eV off."}, "notes": ["Charges from +1 to −1 were calculated, in a supercell of 60 atoms whose images lie 10.1 Å apart. There, at one mean-value k-point, away from Γ, VASP relaxed nine defect structures with PBEsol, and then, with r²SCAN+rVV10, the best at each charge that the defect held. A relaxation stops, often at its first step in the second functional, once it is predicted to gain under 4 meV more in the first or 8 meV in the second, and that gain is counted. One that runs out of steps may have up to 50 meV left. The size correction (after Kumagai and Oba) uses a static permittivity of 38.", "The remaining notes are on the crystal's structure and ground state.", "Without spin–orbit coupling, the gap in r²SCAN+rVV10 of a compound of Pb, Bi or Po can be far wider than the real one, as it is in PbTe and Bi₂Te₃.", "With spin–orbit coupling a gap in r²SCAN+rVV10 is usually too narrow, so it needn't be nearer the real one than the gap without."], "caution": "Some of these results are doubtful; see the notes after them.", "structure": {"cell": {"a": 10.061}, "sites": [["Y", "12a", 0.375, 0, 0.25], ["Au", "12b", 0.875, 0, 0.25], ["Bi", "16c", 0.0904, 0.0904, 0.0904]], "relaxed_in": "r²SCAN+rVV10", "starting_structure": "a calculated one from the Alexandria database"}, "values": {"host_band_gap_eV": 0.74, "stable_charges": [0, -1], "transition_levels": [{"charges": "0/-1", "above_valence_band_eV": 0.06, "below_conduction_band_eV": 0.69, "kind": "probably a shallow acceptor"}], "formation_energy_with_fermi_level_at_valence_band_top_eV": {"0": 0.62, "-1": 0.68}, "formation_energy_with_fermi_level_in_mid_gap_eV": 0.31, "growth_for_these_energies": {"favours_the_defect": "most", "chemical_potentials_from_elements_at_0_K_eV": {"Sn": -0.35, "Bi": 0.0}, "in_equilibrium_with": ["elemental Bi", "solid YAuSn (structure by analogy)"]}, "unpaired_electrons": {"0": 1, "-1": 0}}, "ground_state": {"method": "r²SCAN+rVV10", "program": "our DFT code", "energy_above_hull_meV_per_atom": 0, "magnetic_order": "none"}, "notes_on_the_results": {"notes": ["Aligned by the mean electrostatic potential, HSE06's valence-band top lies 0.11 eV below r²SCAN+rVV10's, and its conduction-band bottom 0.07 eV above r²SCAN+rVV10's, whose gap is 0.57 eV with the supercell's settings. These values leave out spin–orbit coupling, which narrows the ground state's gap by 0.18 eV. Unless it is said below, a deep level stays put while those edges move, so its depth changes by that edge's shift.", "At a charge of 0 the hole has a wide orbital made of the band's own states, so that hole's energy is counted from the valence-band top, and moves with it from r²SCAN to HSE06.", "At a charge of −1, it has 3 Au at 2.76 Å and 6 Y at 3.28 to 3.54 Å, where Bi had 3 Au at 2.85 Å and 6 Y at 3.41 to 3.56 Å. At a charge of 0, with one unpaired electron, it has 3 Au at 2.74 Å and 6 Y at 3.38 to 3.51 Å, where Bi had 3 Au at 2.85 Å and 6 Y at 3.41 to 3.56 Å.", "These further numbers aren't settled. A state at a charge of +1 isn't counted, since a carrier is too loosely held for this method to be trusted on its energy. If it is counted, then by r²SCAN+rVV10's own states, at +1, 0 and −1, (+1/0) lies 0.01 eV above the valence-band top. A carrier in a wide orbital is counted from its band edge there, and moves with it from r²SCAN to HSE06. The energy of so spread a hole depends on the cell. At its one k-point, the perfect crystal's highest filled level lies 0.14 eV below the valence-band top.", "With the Fermi level less than 0.07 eV below the conduction-band bottom its energy is below zero, so it would form until it had pushed the Fermi level back.", "The level (0/−1) is probably shallow, since nearly all of its depth is the correction for the cell's size. Only the nearest neighbours are listed, so longer bonds may be left out.", "The remaining notes are on the crystal's structure and ground state.", "The ground state's band edges weren't searched for again with spin–orbit coupling, so its gap with that may be too wide."]}, "run_times": {"this_property": ["Our DFT code, r²SCAN single point, 2 runs (20 atoms): 17 s (3×3×3 k-mesh) and 31 s (5×5×5 k-mesh) on 4 vCPUs (AMD EPYC).", "Our DFT code, r²SCAN single point with band energies, 3 runs (20 atoms, 4×4×4 k-mesh): from 13 s (bands at 20 k-points) to 18 s (bands at 19 k-points) on 16 vCPUs (AMD EPYC), summing to 47 s.", "Our DFT code, r²SCAN single point with band energies (20 atoms, 32 k-points, bands at 4 k-points): 23 s on 4 vCPUs (AMD EPYC).", "Our DFT code, HSE06 single point with band energies (20 atoms, 3×3×3 k-mesh, bands at 3 k-points): 2.8 min on 16 vCPUs (AMD EPYC).", "Our DFT code, r²SCAN DFPT Γ-point phonons, permittivity and Born charges with their ground state (20 atoms, 5×5×5 k-mesh, further k-points of its own for the field's response): 4.3 min on 16 vCPUs (AMD EPYC).", "pydefect, finite-size charge corrections, 8 runs: 2 to 3 s each on 4 vCPUs (AMD EPYC), summing to 23 s.", "Its runs, timed or not, include those on the perfect crystal, and any on an element, but not those behind its hull of competing phases."]}}